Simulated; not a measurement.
{"formula": "CaB12H12", "space_group": "C2/c", "property": "electronic permittivity and Born charges", "method": {"name": "HSE06 perturbation theory, with the ions held, on the structure from r²SCAN", "program": "dft", "known_error": "In our tests of HSE06 on 19 crystals without moments, the electronic permittivity was typically 2% from the measured one, and at worst 35% too low."}, "notes": ["The indices and the reflectance, at normal incidence, hold well below the gap and above the vibrations, and the polarisability is by Clausius and Mossotti's relation. A single permittivity is a mean over directions, and the single index and the reflectance follow from the mean electronic permittivity. The principal indices are listed lowest first, and the birefringence is their spread.", "Tensors have x along a and y in the plane of a and b, and a Born tensor is that of the atom at its site's listed position, with a row for each direction of the field. An element's sites are numbered in the structure's order.", "The structure's stability wasn't tested in HSE06.", "The remaining notes are on the crystal's structure and ground state.", "The gap in r²SCAN is typically 20 to 30% too narrow, by our tests."], "structure": {"cell": {"a": 6.922, "b": 12.485, "c": 10.693, "beta": 89.4}, "sites": [["Ca", "4e", 0, 0.1703, 0.25], ["B", "8f", 0.0371, 0.163, 0.5934], ["B", "8f", 0.083, 0.0486, 0.6868], ["B", "8f", 0.0837, 0.2783, 0.6863], ["B", "8f", 0.1586, 0.0917, 0.8378], ["B", "8f", 0.1558, 0.2336, 0.8361], ["B", "8f", 0.2307, 0.1629, 0.7005], ["H", "8f", 0.0679, 0.1628, 0.4833], ["H", "8f", 0.148, 0.0309, 0.1388], ["H", "8f", 0.1448, 0.3599, 0.6427], ["H", "8f", 0.1055, 0.3378, 0.3375], ["H", "8f", 0.2347, 0.2155, 0.1012], ["H", "8f", 0.2297, 0.4575, 0.1013]], "relaxed_in": "r²SCAN", "starting_structure": "a measured one from the Crystallography Open Database"}, "values": {"electronic_permittivity": 3.02, "refractive_index": 1.74, "principal_refractive_indices": [1.722, 1.742, 1.749], "birefringence": 0.026, "reflectance_below_the_gap": 0.073, "electronic_polarisability_Å3_per_formula_unit": 22.2, "electronic_permittivity_tensor": [[3.06, 0, 0], [0, 3.03, 0], [0, 0, 2.97]], "born_charges_e": [{"site": "Ca", "mean": 2.59, "tensor": [[2.84, 0, -0.02], [0, 2.82, 0], [0.09, 0, 2.12]]}, {"site": "B1", "mean": 0.2, "tensor": [[-0.06, -0.01, -0.05], [-0.01, -0.05, -0.02], [-0.18, 0.01, 0.71]]}, {"site": "B2", "mean": 0.04, "tensor": [[-0.05, -0.06, -0.02], [-0.21, 0.22, 0.28], [-0.04, 0.13, -0.06]]}, {"site": "B3", "mean": -0.01, "tensor": [[-0.1, 0.18, -0.13], [0.04, 0.11, -0.12], [-0.05, -0.11, -0.04]]}, {"site": "B4", "mean": 0.02, "tensor": [[0.04, -0.08, 0.1], [-0.12, -0.01, -0.11], [0.12, -0.11, 0.03]]}, {"site": "B5", "mean": 0.02, "tensor": [[0.08, 0.14, 0.28], [0.1, 0.03, 0.17], [0.15, 0.12, -0.04]]}, {"site": "B6", "mean": 0.01, "tensor": [[0.26, -0.07, -0.21], [0.09, -0.15, -0.07], [-0.09, -0.01, -0.08]]}, {"site": "H1", "mean": -0.39, "tensor": [[-0.11, 0.01, 0.03], [0.01, -0.1, 0.02], [0.03, 0, -0.96]]}, {"site": "H2", "mean": -0.27, "tensor": [[-0.12, -0.04, 0.03], [-0.11, -0.6, 0.13], [0.04, 0.08, -0.11]]}, {"site": "H3", "mean": -0.21, "tensor": [[-0.23, -0.19, 0.06], [-0.11, -0.28, 0.09], [0.04, 0.1, -0.12]]}, {"site": "H4", "mean": -0.25, "tensor": [[-0.51, -0.11, 0.12], [-0.17, -0.15, 0.02], [0.09, 0, -0.11]]}, {"site": "H5", "mean": -0.26, "tensor": [[-0.42, -0.23, -0.1], [-0.2, -0.25, -0.08], [-0.05, -0.06, -0.11]]}, {"site": "H6", "mean": -0.18, "tensor": [[-0.2, 0.09, -0.1], [0.12, -0.17, 0.1], [-0.1, 0.07, -0.17]]}]}, "ground_state": {"method": "r²SCAN", "program": "dft", "energy_above_hull_meV_per_atom": 0, "magnetic_order": "none"}, "run_times": {"this_property": ["HSE06 single point (50 atoms, 12 k-points): 23 s on 16 vCPUs (Intel Xeon).", "HSE06 DFPT permittivity and Born charges with their ground state (50 atoms, 12 k-points, further k-points of its own for the field's response): 37 s on 32 vCPUs (AMD EPYC).", "Together these used 26 vCPU-minutes."]}}